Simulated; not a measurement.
{"formula": "Y2CdGe2", "space_group": "P4/mbm", "property": "surface energy and work function", "of": {"face": "(1 0 0)", "terminations": ["Cd, with Ge at 0.88 Å beneath it as cut", "Ge, with Y at 0.42 Å beneath it as cut"]}, "method": {"name": "r²SCAN on a slab", "program": "dft", "known_error": "In our r²SCAN tests, work functions were 0.2 eV too low on average and up to 0.7 (37 faces of 16 crystals), and five elements' mean surface energies within 21% of measurement; compounds' are untested."}, "notes": ["The surface stress is rough: in our test on one face of a metal, it went from 0.8 to 1.9 N/m with the mesh and the thickness.", "The slab's two sides differ, so its energy and stress are their means, and any pair of numbers is in the order of the terminations.", "The slab is bare and stoichiometric. A learned potential (PET-OMat) chose its cut and starting positions, from which r²SCAN relaxed it, with its middle held. A reconstruction may have been missed, and no other thickness was tried."], "structure": {"cell": {"a": 7.296, "c": 4.198}, "sites": [["Y", "4g", 0.1789, 0.6789, 0], ["Cd", "2b", 0, 0, 0.5], ["Ge", "4h", 0.379, 0.879, 0.5]], "relaxed_in": "r²SCAN", "starting_structure": "a calculated one from the Materials Project", "slab": {"atoms": 20, "thickness_A": 14.6, "surface_cell": {"a": 4.2, "b": 7.3, "gamma": 90.0}}}, "values": {"mean_surface_energy_J_per_m2": 1.14, "work_function_eV": [4.23, 3.75], "mean_tensile_surface_stress_averaged_over_directions_N_per_m": 0.7, "outer_atoms_move_out_from_slab_middle_A": [{"Cd": -0.07}, {"Ge": -0.12}]}, "ground_state": {"method": "r²SCAN", "program": "dft", "energy_above_hull_meV_per_atom": 0, "magnetic_order": "none"}, "notes_on_the_results": {"notes": ["The cut breaks 13.1 Y–Cd (3.41 Å), 13.1 Y–Ge (3.06 Å), 6.5 Cd–Ge (2.90 Å), 3.3 Ge–Ge (2.50 Å) and 3.3 Y–Y (3.69 Å) bonds per nm², for the two new faces together.", "Another cut of this face gives 1.14 J/m²."]}, "run_times": {"this_property": ["The learned potential PET-OMat, first guess at the structure, which DFT may not use (10 atoms): 8 s on 4 vCPUs (AMD EPYC).", "The learned potential PET-OMat, screening and relaxations of candidate slabs, 4 runs (at most 112 atoms): from 24 s (1 face) to 4.0 min (11 faces) on 16 vCPUs, summing to 6.0 min.", "r²SCAN relaxation in a fixed cell, 5 runs (cell with vacuum, 5 steps): from 30 s (30 atoms, 25 k-points) to 56 s (30 atoms, 36 k-points) on 16 vCPUs (AMD EPYC), summing to 3.6 min.", "r²SCAN single point, 9 runs: from 11 s (10 atoms, 936 k-points) to 57 s (30 atoms, 78 k-points, cell with vacuum) on 16 vCPUs (AMD EPYC), summing to 5.2 min.", "Together these used 4.0 vCPU-hours.", "These runs were for 5 cuts of its faces together."]}}